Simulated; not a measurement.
{"formula": "MgIn2Te2Se2", "space_group": "C2", "property": "piezoelectric response", "method": {"name": "r²SCAN+rVV10, from the Berry phases and stresses of strained cells, the Born charges and the vibrations at Γ, at 0 K, with the response to a field in r²SCAN", "program": "dft", "known_error": "In our tests of r²SCAN on three crystals like wurtzite, d₃₃ was 2 to 20% from the measured one, and a soft crystal's coefficients, or those whose electrons' and atoms' parts largely cancel, can be much further off."}, "notes": ["The coefficients are the independent ones of one domain, in Voigt's notation, with x along a and y in the plane of a and b. e is for a held strain, and d for a free crystal. Both change sign in the inverted crystal.", "The values leave out spin–orbit coupling.", "The remaining notes are on the crystal's structure and ground state.", "The gap in r²SCAN+rVV10 is typically 20 to 30% too narrow, by our tests.", "With spin–orbit coupling a gap in r²SCAN+rVV10 is usually too narrow, so it needn't be nearer the real one than the gap without."], "values": {"largest_longitudinal_e_C_per_m2": 0.24, "largest_longitudinal_d_pC_per_N": 5.2, "largest_shear_d_pC_per_N": 9.3, "size_of_hydrostatic_d_pC_per_N": 0.6, "largest_longitudinal_g_mV_m_per_N": 58.5, "largest_thickness_coupling_k2_percent": 1.0, "largest_shear_thickness_coupling_k2_percent": 2.1, "largest_clamped_film_e31f_C_per_m2": 0.22, "largest_harvesting_figure_GPa": 0.55, "e_C_per_m2": {"e14": 0.04, "e16": -0.19, "e21": -0.23, "e22": -0.01, "e23": 0.17, "e25": 0.02, "e34": 0.12, "e36": 0.05}, "d_pC_per_N": {"d14": 1.7, "d16": -9.0, "d21": -3.9, "d22": -0.5, "d23": 5.0, "d25": 1.3, "d34": 5.5, "d36": 2.5}, "elastic_constants_GPa": {"C11": 67.1, "C12": 26.4, "C13": 10.7, "C22": 40.6, "C23": 23.6, "C33": 44.6, "C44": 22.7, "C55": 9.1, "C66": 21.0, "C15": -1.0, "C25": -0.5, "C35": 0.6, "C46": -0.3}}, "structure": {"cell": {"a": 8.548, "b": 11.88, "c": 6.066, "beta": 133.76}, "sites": [["Mg", "2a", 0, 0, 0], ["In", "2a", 0, 0.5098, 0], ["In", "2b", 0, 0.2686, 0.5], ["Te", "4c", 0.225, 0.6492, 0.5089], ["Se", "4c", 0.2443, 0.8795, 0.9829]], "relaxed_in": "r²SCAN+rVV10", "starting_structure": "a calculated one, made by putting other elements into a structure from the Materials Project or the Crystallography Open Database and relaxing it with the learned potential PET-OMat"}, "ground_state": {"method": "r²SCAN+rVV10", "program": "dft", "energy_above_hull_meV_per_atom": 41, "magnetic_order": "none"}, "notes_on_the_results": {"notes": ["The longitudinal e is largest in size along (x, y, z) = (0.81, 0.58, −0.09), at −0.24 C/m². Of that, +0.49 comes from the electrons with the atoms held, and −0.73 from the atoms' shifts.", "A plate's most nearly longitudinal thickness vibration has a coupling k² of up to 1.0%, with the plate's normal along (x, y, z) = (−0.78, 0.62, 0.10). Along it, the static permittivity with the cell held is 9.8, and the stiffness against stretching is 64 GPa. A shear thickness vibration's k² is up to 2.1%, with the normal along (x, y, z) = (−0.99, 0.00, 0.13). Its motion is along (x, y, z) = (0.00, 1.00, 0.00), with an e of 0.20 C/m² in size and a stiffness at zero field of 21.2 GPa. The static permittivity along that normal is 9.7.", "In a film that its substrate holds in the plane, the transverse coefficient e₃₁,f, which is the charge on its faces for a stretch in the plane, is up to 0.22 C/m² in size, with the film's normal along b. With that normal, e₃₁,f is −0.22 C/m² for a stretch along (x, y, z) = (1.00, 0.00, −0.05), against +0.17 for one across that. Of the −0.22, +0.48 comes from the electrons with the atoms held, and −0.70 from the atoms' shifts. The harvesting figure e₃₁,f²/ε is up to 0.55 GPa, with the normal along b, where the film's relative permittivity is 10.1.", "In size, the largest longitudinal d is 5.2 pC/N, along (x, y, z) = (0.80, 0.59, −0.09). The largest voltage coefficient g of a plate with electrodes on its faces, which is d over the free crystal's permittivity, both along its normal, is 58.5 mV m/N, along (x, y, z) = (0.81, 0.58, −0.09). The largest shear coefficient of any cut is 9.3 pC/N in size, with the field along (x, y, z) = (−0.99, 0.00, 0.14), and the shear in a plane that contains the field. The hydrostatic coefficient, which is the polarisation that an equal pressure on all sides gives, is 0.6 pC/N in size. For a field along the polar axis, in whichever sense gives the larger result, the least of the three principal strain coefficients is −4.0 pC/N."]}, "run_times": {"this_property": ["r²SCAN+rVV10 finite-difference Γ-point phonons with their ground state (7 atoms, 75 k-points): 67 s on 16 vCPUs (AMD EPYC).", "r²SCAN DFPT permittivity and Born charges with their ground state (7 atoms, 75 k-points, 360-point k-mesh for the density and further k-points of its own for the field's response): 89 s on 16 vCPUs (AMD EPYC).", "r²SCAN+rVV10 single point with Berry-phase polarisation, 5 runs (7 atoms, 6×6×6 k-mesh): 35 to 39 s each on 4 vCPUs (Intel Xeon), summing to 3.1 min.", "r²SCAN+rVV10 single point with Berry-phase polarisation, 4 runs (7 atoms, 6×6×6 k-mesh): 11 to 19 s each on 16 vCPUs, summing to 67 s.", "Together these used 72 vCPU-minutes."]}}